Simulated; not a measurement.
{"formula": "Sc6Ni18Si11", "space_group": "Immm", "property": "orbital make-up of the electronic states", "method": {"name": "r²SCAN, with Löwdin's projections of the states", "program": "our DFT code", "known_error": "In our tests on 61 crystals, our DFT code and VASP agreed within 0.05 eV on a centre and 1 point on a share nine times in ten, but another choice of orbitals often changes a share by 10 to 60% of itself, and typically moves a centre by 0.1 eV, or by 0.3 for an early metal's d and 0.7 for a metal's p."}, "notes": ["Our DFT code projects the states on free atoms' orbitals, made orthogonal by Löwdin's method, and our own script averages over energy, so counts and shares are approximate.", "A shell's centre is the mean energy of the middle 80% of its filled states, over all its element's atoms, and its marks are the means around their 10% and 90% points. Its count includes its share of the bonds, so a formally empty shell has one too.", "Energies are from the Fermi level, and states are counted down to −12 eV, or −17 for Sc 3d and Si 3p. A shell may have gaps between its marks, so its centre is a mean and needn't be a level. Weight in a distant band can pull a mark far out, and the centre too.", "Densities of states are of both spins, and are converged to about 5%, except beside narrow peaks and in dips. Those at the Fermi level are averaged over about 0.1 eV, so beside a steep edge they take in its tail.", "The rest of the states lies in shells that aren't named, such as most elements' outer s, or in no orbital, as between the atoms. Most metals' empty p shells aren't projected on, so their neighbours' counts and shares take in part of that weight.", "The d shell of Sc is wide enough to take in part of the neighbours' states, so its weight in the filled states and at the Fermi level can be too high."], "values": {"filled_shells": {"Sc 3d": {"electrons_per_atom": 2.0, "centre_eV": -2.78, "lower_mark_eV": -7.0, "upper_mark_eV": -0.5}, "Ni 3d": {"electrons_per_atom": 8.9, "centre_eV": -2.43, "lower_mark_eV": -4.2, "upper_mark_eV": -1.1}, "Si 3p": {"electrons_per_atom": 3.2, "centre_eV": -4.38, "lower_mark_eV": -7.3, "upper_mark_eV": -1.2}}, "states_at_the_fermi_level_per_eV_per_atom": 0.39, "mean_states_per_eV_per_atom_in_ranges_from_the_fermi_level": {"−1.5 to 0 eV": 0.75, "−0.3 to 0 eV": 0.34, "0 to 0.3 eV": 0.4, "0 to 1.5 eV": 0.38}, "shares_at_the_fermi_level_percent": {"Ni 3d": 51, "Si 3p": 20, "Sc 3d": 19, "the rest": 10}, "states_at_the_fermi_level_per_eV_per_atom_of_its_element": {"Sc 3d": 0.42, "Ni 3d": 0.38, "Si 3p": 0.24}}, "structure": {"cell": {"a": 7.978, "b": 12.153, "c": 17.785}, "sites": [["Sc", "4i", 0, 0, 0.1298], ["Sc", "4i", 0, 0, 0.3109], ["Sc", "8l", 0, 0.3155, 0.285], ["Sc", "8n", 0.2048, 0.3176, 0], ["Ni", "4g", 0, 0.1179, 0], ["Ni", "4j", 0.5, 0, 0.0689], ["Ni", "8l", 0, 0.1724, 0.4211], ["Ni", "8l", 0, 0.4001, 0.1133], ["Ni", "8m", 0.2316, 0, 0.4244], ["Ni", "8m", 0.3324, 0, 0.2902], ["Ni", "16o", 0.1706, 0.1557, 0.2175], ["Ni", "16o", 0.2235, 0.353, 0.4162], ["Si", "2c", 0.5, 0.5, 0], ["Si", "2d", 0.5, 0, 0.5], ["Si", "4e", 0.2325, 0, 0], ["Si", "4h", 0, 0.3261, 0.5], ["Si", "8l", 0, 0.2173, 0.1167], ["Si", "8m", 0.3226, 0, 0.1684], ["Si", "16o", 0.243, 0.1679, 0.343]], "relaxed_in": "r²SCAN", "starting_structure": "a calculated one from the Materials Project"}, "ground_state": {"method": "r²SCAN", "program": "our DFT code", "energy_above_hull_meV_per_atom": 0, "magnetic_order": "none"}, "notes_on_the_results": {"notes": ["Within 1.5 eV of the Fermi level the density of states, per eV and atom and averaged over about 0.1 eV, is highest (1.45) at the lower end of that range. Within 1.5 eV of the Fermi level it is lowest (0.30) at +0.40 eV."]}, "run_times": {"this_property": ["Our DFT code, r²SCAN single point with density of states (70 atoms, 6×6×6 k-mesh, 10×10×10 k-mesh for the density of states): 42 min on 16 vCPUs (AMD EPYC)."]}}